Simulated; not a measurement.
{"formula": "K2MnBr2F2", "space_group": "I4/mmm", "property": "effective masses", "method": {"name": "r²SCAN+U without spin–orbit coupling or phonons, as the bare bands' conductivity masses, averaged over each edge's carriers at 300 K", "program": "The DFT code and BoltzTraP2 26.3.1", "known_error": "We have no test on magnets, whose masses depend strongly on the functional and the U."}, "notes": ["A carrier's mass is the harmonic mean over directions.", "The distance to the next band is the least at one k-point, among the states within 0.1 eV of the edge.", "The masses are averaged over magnetic domains.", "The moments are held in their order, which a real crystal may have lost at 300 K. Another order, even of nearly the same energy, can halve or double a heavy mass.", "These masses can depend strongly on the U, and with the same U two codes differed by a quarter in one of our tests. Real carriers in such a crystal may hop as small polarons, which are left out.", "The remaining notes are on the crystal's structure and ground state.", "In our tests on five chlorides and bromides, the gap in r²SCAN with a U was up to 1.5 eV too narrow. We have tested no fluoride, whose gap may be several eV too narrow.", "r²SCAN+U can choose the wrong magnetic order, or give one to a crystal that really has none."], "structure": {"cell": {"a": 4.402, "c": 16.127}, "sites": [["K", "4e", 0, 0, 0.3801], ["Mn", "2a", 0, 0, 0], ["Br", "4e", 0, 0, 0.1645], ["F", "4c", 0, 0.5, 0]], "relaxed_in": "r²SCAN+U (U = 1.7 eV on Mn)", "starting_structure": "a calculated one from the Alexandria database"}, "values": {"electron_mass_mₑ": 0.45, "electron_masses_by_direction_mₑ": {"in the ab plane": 0.48, "along c": 0.39}, "electron_density_of_states_mass_mₑ": 0.44, "effective_density_of_conduction_states_at_300_K_per_cm3": 7.4e+18, "distance_to_the_next_conduction_band_of_its_spin_eV": 0.41, "hole_mass_mₑ": 2.9, "hole_masses_by_direction_mₑ": {"in the ab plane": 5.8, "along c": 1.4}, "hole_density_of_states_mass_mₑ": 3.1, "effective_density_of_valence_states_at_300_K_per_cm3": 1.4e+20, "distance_to_the_next_valence_band_of_its_spin_eV": 0.51}, "ground_state": {"method": "r²SCAN+U", "program": "dft", "energy_above_hull_meV_per_atom": 28, "magnetic_order": "antiferromagnetic"}, "notes_on_the_results": {"notes": ["The magnetic cell is twice as large as the crystal's primitive cell. That folds the bands, so the next band can be the same one, brought from another wavevector."]}, "run_times": {"this_property": ["r²SCAN+U single point with band energies, 6 runs (14 atoms, 144 k-points, spin-polarised): from 9 s (bands at 25 k-points) to 36 s (bands at 320 k-points) on 16 vCPUs (Intel Xeon), summing to 2.5 min.", "BoltzTraP2, band interpolation and Boltzmann transport (14 atoms, 4 bands, 444 irreducible k-points): 10 s on 4 vCPUs (AMD EPYC).", "Together these used 41 vCPU-minutes."]}}